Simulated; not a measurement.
{"formula": "Y4GaS2", "space_group": "Cmcm", "property": "Bader charges", "method": {"name": "r²SCAN, with Bader's analysis of an all-electron density by linearised augmented plane waves (LAPW), on the structure that was relaxed by PAW", "program": "The DFT code, after a first analysis in the DFT code", "known_error": "LAPW is used since a first analysis by PAW showed a very flat density between the atoms. There a small change of the density can create, remove or multiply the electrons outside the atoms, and the DFT code warns that even a small error or strain can change an atom's charge by over 1 e. We give no figure for LAPW's own error, and these values are for one functional, one volume and one k-mesh, and for its default basis. A larger basis can still change or remove a faint maximum."}, "notes": ["Sites are numbered by element in the order of the structure's list, and are given only where an element's atoms differ by 0.05 e or more.", "A Bader charge is not an oxidation state: in a salt it's usually smaller, and in an alloy it also counts how the atoms share the space.", "Our own script averages the atoms' charges, and gives any maximum of the density on a bond between two like atoms of a non-metal or metalloid to those atoms.", "Electrons between the atoms, as in an electride, count as an atom's unless the density has a maximum there."], "caution": "The crystal's structure or ground state is in some doubt; see the notes after the results.", "values": {"mean_charges_e": {"Y": 1.45, "Ga": -2.26, "S": -1.78}, "charges_of_unlike_sites_e": {"Y1": 1.64, "Y2": 1.41, "Y3": 1.38}, "mean_basin_volumes_Å3": {"Y": 18.8, "Ga": 39.1, "S": 27.2}}, "structure": {"cell": {"a": 3.901, "b": 12.951, "c": 13.351}, "sites": [["Y", "4a", 0, 0, 0], ["Y", "4c", 0, 0.4388, 0.25], ["Y", "8f", 0, 0.2716, 0.6207], ["Ga", "4c", 0, 0.1087, 0.25], ["S", "8f", 0, 0.3644, 0.0598]], "relaxed_in": "r²SCAN", "starting_structure": "a calculated one from the Alexandria database"}, "ground_state": {"method": "r²SCAN", "program": "dft", "energy_above_hull_meV_per_atom": 2, "magnetic_order": "ferromagnetic", "kind_of_order_is_decided_in_this_method": false}, "notes_on_the_results": {"notes": ["LAPW finds no maxima of the density that belong to no atom, but a small change of the density could create some.", "A run by PAW on the same build, with a cutoff of 700 eV, has no electrons outside the atoms, and the same charges within 0.01 e.", "The LAPW run was spin-polarised, and its cell of 14 atoms ended with an absolute magnetisation of 0.55 μB, for the first analysis's 0.52. Its warning lost_moment compares with the moments that it began with.", "The remaining notes are on the crystal's structure and ground state.", "DFT often gives a metal weak moments that the real one lacks, so this one's may not be real."]}, "run_times": {"this_property": ["r²SCAN single point with Bader charges (14 atoms, 324 k-points, spin-polarised): 68 s on 16 vCPUs (AMD EPYC).", "r²SCAN all-electron LAPW single point with Bader charges (14 atoms, 324 k-points, spin-polarised): 25 min on 4 vCPUs (Intel Xeon).", "r²SCAN single point with Bader charges (14 atoms, 324 k-points, spin-polarised, 700 eV cutoff): 4.9 min on 4 vCPUs (Intel Xeon).", "Together these used 2.3 vCPU-hours."]}}